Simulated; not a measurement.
{"material": "amorphous SiO₂/largely crystalline HfO₂ with an oxide layer of 75% Yb and 25% In", "family": "dipole layers between amorphous silica and largely crystalline hafnia", "design": {"dopant": "Yb", "codopant": "In", "share": 25}, "added_cations_1e14_per_cm2": {"In": 1.81, "Yb": 5.44}, "method": "Learned potentials made this structure. NEP89 quenched the two films, and PET-MAD relaxed them, and then, with every mass set to 25 u, melted the middle of the stack at 5000 K, held it at 3200 K for 4.5 ps, cooled it to 1400 K in 9 ps and then to 100 K, and relaxed it. r²SCAN in VASP at 420 eV (PAW, Γ point, dipole correction) then relaxed it for up to 12 steps, towards 0.12 eV/Å. Atoms tagged 0 stayed where the potentials put them, and those tagged 2 moved as one body. A threshold shift is the vacuum step of a blank, which is the same stack with a layer of HfO₂, less this stack's. The learned potential is poor for open 4f shells, so it melted Lu in place of Yb, and only the DFT relaxation tells the two apart. There Yb is trivalent, with its 4f electrons held in the core, so their levels are left out of the gap. Our DFT code has no PAW file of Eu, Gd or Yb with 4f in the core, so VASP calculated these cells. The undoped ones are our DFT code's.", "check_against_measurements": "This method missed its check: for six elements, differences between mean shifts were 0.32 V off, where 0.25 was allowed and predicting no change gives 0.44. That supports a large change's direction, and not its size. The other quantities are unchecked. No measured shift was compared for In. No measured shift was compared for Yb.", "limits": "There is no silicon channel, gate metal or fixed charge, and the layer was put at the interface by hand. The potentials have no explicit long-range electrostatics. PET-MAD's energies favour large dipoles more than r²SCAN's do, so it probably exaggerates differences between layers. The slab's free faces can set its gap. The melt's height is fixed by an assumed volume for each oxide, which the added thickness mostly repeats.", "note": "This is one small glass. Its step scatters from glass to glass by 0.6 to 1.2 V, depending on the layer, so only the mean of many is a prediction. A state's shares are of its weight inside VASP's PAW spheres, and another division would give other shares.", "zero_of_the_shifts": "The blank only adds HfO₂ to HfO₂, which should shift nothing, yet its vacuum step lies 0.26 ± 0.05 V from that of the stack with no layer, for an unknown cause. So the zero of these shifts is unsure by about that much, and those from the blank were mostly more negative than the measured ones. This layer's mean shift is negative from the blank and positive from the stack with no layer, so the calculation doesn't show which way it moves a threshold.", "threshold_shift_of_all_cells_V": {"mean": -0.165, "standard_error": 0.072, "cells": 125, "mean_from_the_stack_with_no_layer": 0.103}, "r2SCAN": {"vacuum_step_hafnia_less_silica_eV": -0.46, "slab_gap_eV": 3.4, "highest_filled_state_shares": {"O": 0.95, "Si": 0.0, "Hf": 0.05, "Yb": 0.01, "In": 0.0}, "lowest_empty_state_shares": {"O": 0.37, "Si": 0.02, "Hf": 0.2, "Yb": 0.05, "In": 0.36}, "threshold_shift_V": -0.968, "largest_force_left_eV_per_angstrom": 0.183, "dopants": {"In": {"effective_coordination_number": 4.52, "oxygen_bond_angstrom": 2.11, "share_of_its_oxygens_on_Si": 0.25, "share_of_its_oxygens_on_Hf": 0.88}, "Yb": {"effective_coordination_number": 5.29, "oxygen_bond_angstrom": 2.213, "share_of_its_oxygens_on_Si": 0.29, "share_of_its_oxygens_on_Hf": 0.82}}, "Si_O_Si_bridges": 42, "oxygens_on_one_Si": 12, "O_O_bonds": 0}, "structure_from_the_learned_potentials": {"cell_angstrom": [10.5, 10.5, 29.0], "elements": "O Si Si Si O O O Si O O O Si Si O Si O Si Si Si O Si O O Si O O O Si Si O O O O O Si O O Si O O Si O O O O Si O O Si O O O O Si O Si O O O Si Si O O Si O O O O O O O O O O O O O O O Hf O O O Hf O O O Hf O O Hf O Hf O O O O Hf O O O Hf O O Hf O O Hf Hf Hf O O O Hf O Hf O O O O O Hf Hf Hf Hf O O O Hf Hf O O Hf O O O Hf Hf Hf O Hf O O O Yb O O O O Yb O Yb O In Yb Yb O O O O Yb O O In", "tags": "00111100000110111001000110100110001110100111110011010100111110001101111012212111111212121221211121122221122121122121221212122111122212221121222111111111111111111111", "positions_angstrom": [[3.377, 3.662, 5.892], [4.443, 4.417, 6.876], [7.315, 6.758, 8.939], [4.897, 2.006, 11.665], [9.965, 5.651, 11.881], [1.179, 4.534, 15.037], [4.053, 10.207, 8.341], [3.452, 9.07, 7.338], [10.32, 10.194, 5.706], [0.429, 7.787, 6.989], [9.6, 4.135, 7.204], [2.503, 9.166, 12.108], [4.027, 10.189, 9.963], [0.727, 4.237, 5.248], [3.458, 6.131, 12.05], [4.192, 1.232, 10.434], [0.156, 9.105, 14.224], [1.226, 7.245, 8.337], [0.24, 4.218, 8.322], [2.599, 5.027, 12.865], [5.361, 7.169, 6.82], [0.87, 9.965, 8.161], [9.397, 2.346, 5.215], [9.505, 8.51, 10.007], [0.724, 1.506, 9.865], [4.699, 8.564, 6.434], [6.109, 0.933, 12.153], [9.644, 3.925, 5.617], [10.428, 0.563, 8.836], [1.168, 9.474, 12.965], [9.438, 10.143, 9.766], [4.219, 6.012, 6.753], [7.773, 5.666, 7.848], [6.551, 6.678, 5.828], [1.404, 2.264, 11.116], [5.138, 3.476, 10.905], [9.998, 4.006, 9.726], [0.819, 9.331, 6.661], [4.261, 2.352, 13.092], [2.749, 7.837, 8.176], [1.814, 3.294, 6.095], [8.408, 7.943, 8.981], [2.012, 1.261, 12.167], [3.805, 9.885, 12.913], [7.919, 6.208, 13.349], [2.618, 4.971, 14.508], [6.019, 4.172, 6.484], [0.948, 5.666, 8.434], [5.45, 9.848, 12.366], [5.219, 9.399, 10.792], [9.992, 1.498, 7.582], [10.061, 7.612, 13.88], [1.41, 1.772, 5.685], [3.809, 4.076, 9.978], [2.364, 9.515, 6.21], [7.235, 5.285, 6.338], [2.733, 7.567, 12.109], [2.478, 3.311, 10.448], [0.464, 7.853, 9.671], [9.727, 4.149, 11.313], [9.234, 6.909, 12.652], [4.112, 3.984, 8.401], [5.928, 7.349, 8.348], [10.37, 1.303, 6.001], [7.15, 6.085, 10.359], [0.276, 3.096, 11.962], [1.483, 3.366, 7.693], [9.094, 8.107, 11.539], [2.619, 9.625, 10.556], [8.259, 3.55, 11.719], [3.703, 5.606, 10.518], [8.346, 4.826, 5.222], [6.793, 0.447, 17.479], [3.44, 5.456, 21.968], [10.439, 0.206, 21.964], [8.559, 1.632, 20.046], [6.939, 7.984, 21.777], [5.242, 1.384, 20.087], [0.231, 0.31, 19.092], [2.238, 7.585, 16.593], [9.442, 9.345, 17.257], [5.384, 9.231, 19.058], [5.19, 6.691, 20.117], [10.44, 3.982, 23.353], [1.863, 8.782, 18.235], [8.688, 2.689, 23.725], [1.238, 1.628, 15.467], [1.69, 1.319, 22.247], [6.626, 3.612, 13.72], [5.189, 7.941, 23.733], [3.44, 3.981, 23.35], [6.086, 3.727, 16.494], [5.191, 1.318, 22.247], [1.81, 6.504, 20.099], [8.682, 6.815, 19.99], [9.583, 1.646, 17.027], [3.438, 2.73, 21.764], [8.062, 2.222, 13.425], [7.115, 1.312, 14.882], [1.694, 5.129, 23.784], [3.44, 0.203, 21.961], [8.69, 6.574, 22.264], [1.689, 2.688, 23.718], [9.158, 3.247, 14.568], [0.106, 3.278, 16.101], [8.69, 10.385, 23.781], [10.44, 5.458, 21.972], [6.81, 7.804, 19.628], [10.439, 9.238, 23.36], [5.277, 2.666, 15.049], [6.995, 6.63, 18.022], [5.19, 2.688, 23.719], [10.432, 2.734, 21.766], [6.992, 0.555, 19.476], [5.19, 5.128, 23.783], [10.424, 2.314, 19.527], [10.431, 7.985, 21.778], [8.687, 7.942, 23.739], [3.212, 0.887, 18.079], [6.938, 2.732, 21.765], [3.51, 6.446, 17.891], [8.689, 1.322, 22.25], [8.501, 0.226, 16.262], [5.192, 6.57, 22.261], [6.941, 3.981, 23.352], [3.71, 4.062, 18.687], [4.029, 8.65, 16.185], [3.715, 3.936, 15.087], [3.542, 2.264, 19.49], [3.44, 9.237, 23.356], [6.942, 5.457, 21.969], [1.691, 10.384, 23.778], [1.772, 5.125, 18.663], [5.189, 10.384, 23.779], [1.687, 7.942, 23.731], [8.692, 5.13, 23.785], [8.466, 5.182, 18.722], [5.415, 5.232, 17.769], [6.94, 9.236, 23.359], [1.752, 1.929, 20.232], [1.69, 6.571, 22.261], [6.941, 0.204, 21.964], [3.438, 7.982, 21.776], [6.769, 4.281, 18.952], [7.628, 4.982, 15.276], [2.984, 6.511, 14.959], [10.184, 4.38, 19.431], [4.906, 6.258, 12.768], [9.492, 10.234, 14.46], [1.214, 0.24, 17.241], [0.938, 6.217, 17.315], [6.557, 5.09, 11.979], [1.153, 9.044, 15.528], [4.749, 10.286, 17.184], [5.009, 7.524, 14.622], [10.123, 8.816, 19.302], [6.179, 8.957, 13.428], [1.151, 3.133, 17.904], [8.076, 9.425, 19.715], [9.046, 4.669, 16.834], [3.469, 7.915, 19.583], [5.918, 6.139, 15.822], [4.267, 1.005, 15.478], [2.669, 1.255, 14.078]]}, "structure_after_r2SCAN": {"cell_angstrom": [10.5, 10.5, 29.0], "elements": "O Si Si Si O O O Si O O O Si Si O Si O Si Si Si O Si O O Si O O O Si Si O O O O O Si O O Si O O Si O O O O Si O O Si O O O O Si O Si O O O Si Si O O Si O O O O O O O O O O O O O O O Hf O O O Hf O O O Hf O O Hf O Hf O O O O Hf O O O Hf O O Hf O O Hf Hf Hf O O O Hf O Hf O O O O O Hf Hf Hf Hf O O O Hf Hf O O Hf O O O Hf Hf Hf O Hf O O O Yb O O O O Yb O Yb O In Yb Yb O O O O Yb O O In", "tags": "00111100000110111001000110100110001110100111110011010100111110001101111012212111111212121221211121122221122121122121221212122111122212221121222111111111111111111111", "positions_angstrom": [[3.377, 3.662, 5.892], [4.443, 4.417, 6.876], [7.326, 6.772, 8.932], [4.985, 2.033, 11.622], [10.03, 5.673, 11.894], [1.297, 4.588, 14.927], [4.053, 10.207, 8.341], [3.452, 9.07, 7.338], [10.32, 10.194, 5.706], [0.429, 7.787, 6.989], [9.6, 4.135, 7.204], [2.569, 9.202, 12.071], [4.081, 10.221, 9.948], [0.727, 4.237, 5.248], [3.546, 6.184, 11.982], [4.271, 1.268, 10.393], [0.24, 9.171, 14.164], [1.226, 7.245, 8.337], [0.24, 4.218, 8.322], [2.73, 5.05, 12.794], [5.361, 7.169, 6.82], [0.87, 9.965, 8.161], [9.397, 2.346, 5.215], [9.508, 8.518, 9.996], [0.742, 1.502, 9.865], [4.699, 8.564, 6.434], [6.189, 0.952, 12.093], [9.644, 3.925, 5.617], [10.428, 0.563, 8.836], [1.2, 9.487, 12.861], [9.437, 10.154, 9.769], [4.219, 6.012, 6.753], [7.773, 5.666, 7.848], [6.551, 6.678, 5.828], [1.456, 2.265, 11.103], [5.196, 3.515, 10.871], [10.017, 4.013, 9.728], [0.819, 9.331, 6.661], [4.377, 2.396, 13.05], [2.749, 7.837, 8.176], [1.814, 3.294, 6.095], [8.417, 7.96, 8.955], [2.103, 1.28, 12.149], [3.891, 9.894, 12.869], [7.97, 6.238, 13.327], [2.75, 5.012, 14.434], [6.019, 4.172, 6.484], [0.948, 5.666, 8.434], [5.532, 9.873, 12.316], [5.281, 9.419, 10.745], [9.992, 1.498, 7.582], [10.108, 7.678, 13.862], [1.41, 1.772, 5.685], [3.843, 4.094, 9.975], [2.364, 9.515, 6.21], [7.235, 5.285, 6.338], [2.802, 7.603, 12.041], [2.512, 3.328, 10.434], [0.466, 7.861, 9.664], [9.79, 4.172, 11.319], [9.289, 6.944, 12.648], [4.112, 3.984, 8.401], [5.928, 7.349, 8.348], [10.37, 1.303, 6.001], [7.198, 6.099, 10.353], [0.326, 3.097, 11.952], [1.483, 3.366, 7.693], [9.108, 8.119, 11.523], [2.67, 9.674, 10.525], [8.319, 3.575, 11.703], [3.754, 5.642, 10.453], [8.346, 4.826, 5.222], [6.99, 0.534, 17.401], [3.617, 5.629, 21.794], [10.616, 0.378, 21.79], [8.747, 1.755, 19.902], [7.116, 8.156, 21.603], [5.412, 1.524, 19.932], [0.451, 0.421, 19.005], [2.402, 7.666, 16.47], [9.663, 9.511, 17.171], [5.552, 9.332, 18.937], [5.387, 6.81, 19.939], [10.617, 4.155, 23.179], [2.059, 8.875, 18.092], [8.865, 2.862, 23.551], [1.327, 1.682, 15.417], [1.866, 1.492, 22.073], [6.744, 3.648, 13.696], [5.366, 8.114, 23.559], [3.617, 4.154, 23.176], [6.214, 3.772, 16.457], [5.368, 1.491, 22.073], [1.972, 6.653, 19.947], [8.869, 6.963, 19.863], [9.724, 1.808, 17.057], [3.615, 2.903, 21.59], [8.191, 2.242, 13.378], [7.237, 1.373, 14.829], [1.87, 5.302, 23.61], [3.616, 0.376, 21.787], [8.867, 6.747, 22.09], [1.866, 2.861, 23.544], [9.28, 3.262, 14.52], [0.24, 3.373, 16.034], [8.867, 10.558, 23.607], [10.617, 5.631, 21.798], [7.006, 7.933, 19.471], [10.616, 9.411, 23.186], [5.413, 2.731, 15.009], [7.214, 6.755, 17.876], [5.367, 2.86, 23.545], [10.609, 2.907, 21.592], [7.176, 0.689, 19.397], [5.367, 5.3, 23.609], [10.595, 2.44, 19.355], [10.608, 8.158, 21.604], [8.864, 8.115, 23.565], [3.393, 0.983, 17.974], [7.115, 2.904, 21.591], [3.667, 6.546, 17.771], [8.866, 1.494, 22.076], [8.684, 0.38, 16.227], [5.369, 6.743, 22.087], [7.118, 4.154, 23.178], [3.901, 4.18, 18.566], [4.2, 8.708, 16.074], [3.84, 3.975, 15.024], [3.709, 2.385, 19.352], [3.617, 9.41, 23.182], [7.119, 5.63, 21.795], [1.868, 10.557, 23.604], [1.955, 5.249, 18.533], [5.366, 10.556, 23.605], [1.864, 8.115, 23.557], [8.868, 5.302, 23.611], [8.674, 5.333, 18.595], [5.584, 5.339, 17.711], [7.117, 9.409, 23.185], [1.921, 2.098, 20.071], [1.867, 6.744, 22.087], [7.118, 0.376, 21.79], [3.614, 8.154, 21.602], [6.996, 4.429, 18.848], [7.744, 5.01, 15.233], [3.13, 6.556, 14.866], [10.361, 4.506, 19.284], [5.004, 6.322, 12.684], [9.602, 10.329, 14.394], [1.404, 0.296, 17.158], [1.114, 6.312, 17.178], [6.621, 5.093, 11.971], [1.302, 9.11, 15.414], [4.93, 10.354, 17.088], [5.15, 7.552, 14.54], [10.319, 8.951, 19.26], [6.296, 8.987, 13.354], [1.349, 3.286, 17.766], [8.259, 9.554, 19.571], [9.22, 4.771, 16.72], [3.656, 8.029, 19.425], [6.035, 6.174, 15.764], [4.423, 1.053, 15.398], [2.788, 1.346, 14.059]]}, "run_times": ["melt and quench of 2 cells with the learned potential PET-MAD, 64 runs (164 atoms): 4,088 to 6,541 s each on 4 vCPUs (AMD EPYC).", "r²SCAN relaxation in VASP, 127 runs (164 atoms): 902 to 9,894 s each on 16 vCPUs (AMD EPYC, Intel Xeon).", "HSE06 single point in VASP, 4 runs (164 atoms): 1,234 to 2,274 s each on 16 vCPUs (AMD EPYC).", "r²SCAN relaxation in VASP, with no result as it passed its time limit: 24,004 s on 16 vCPUs (AMD EPYC)."]}